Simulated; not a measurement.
{"formula": "In3Ga2F9", "space_group": "R-3c", "property": "large polarons", "method": {"name": "r²SCAN, by Fröhlich's model and Feynman's solution of it, from the band masses, the Born charges and the vibrations at Γ", "program": "dft", "known_error": "In our tests on six simple semiconductors and halides, the electrons' coupling lay within 20% of the value that follows from measurements in five (listed by Devreese, arXiv:cond-mat/0004497) and was half of it in CuCl (whose measured phonon we took from memory), and holes, edges of d or f bands and compounds of Pb, Bi or Po weren't tested."}, "notes": ["The remaining notes are on the crystal's structure and ground state.", "The gap of a halide in r²SCAN is typically 25 to 35% too narrow, by our tests."], "caution": "Some of these results are doubtful; see the notes after them.", "structure": {"cell": {"a": 10.556, "c": 14.336}, "sites": [["In", "18e", 0.3772, 0, 0.25], ["Ga", "12c", 0, 0, 0.1531], ["F", "18e", 0.8652, 0, 0.25], ["F", "36f", 0.0165, 0.1603, 0.0912]], "relaxed_in": "r²SCAN", "starting_structure": "a calculated one from the Alexandria database"}, "values": {"electron_frohlich_coupling": null, "electron_polaron_binding_meV": null, "electron_polaron_mass_m_e": null, "hole_frohlich_coupling": null, "hole_polaron_binding_meV": null, "hole_polaron_mass_m_e": null, "mean_longitudinal_polar_phonon_meV": null}, "ground_state": {"method": "r²SCAN", "program": "dft", "energy_above_hull_meV_per_atom": 67, "magnetic_order": "none"}, "notes_on_the_results": {"notes": ["A vibration at Γ is imaginary, at 36i cm⁻¹, so the crystal would distort. That vibration's kinetic energy is 59% In, 20% Ga and 20% F. The model can't be solved with that vibration. ε∞, which doesn't depend on the vibrations, is 3.16."]}, "run_times": {"this_property": ["r²SCAN DFPT Γ-point phonons, permittivity and Born charges with their ground state (28 atoms, 3×3×3 k-mesh, further k-points of its own for the field's response): 57 s on 16 vCPUs (AMD EPYC).", "r²SCAN single point with band energies, 2 runs (28 atoms, 3×3×3 k-mesh): 16 s (bands at 71 k-points) and 29 s (bands at 56 k-points) on 16 vCPUs (Intel Xeon).", "r²SCAN single point with band energies (28 atoms, 3×3×3 k-mesh, bands at 1 k-point): 13 s on 4 vCPUs (Intel Xeon).", "Together these used 28 vCPU-minutes."]}}